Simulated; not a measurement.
{"formula": "Al2(CN2)3", "space_group": "R-3c", "property": "point defect", "of": {"defect": "S on N's site"}, "method": {"name": "HSE06 supercell at one k-point, with the atoms held where r²SCAN left them after a search in PBEsol, and corrected for its size", "program": "VASP 6.6.1, with our DFT code for the band gap and the permittivities, and pydefect 0.10.1 for the correction"}, "notes": ["Charges from +1 to −3 were calculated, in a supercell of 88 atoms whose images lie 10.9 Å apart. There, at one mean-value k-point, away from Γ, VASP relaxed 17 defect structures with PBEsol, and then, with r²SCAN, the best at each charge that the defect held. A relaxation stops, often at its first step in the second functional, once it is predicted to gain under 4 meV more in the first or 8 meV in the second, and that gain is counted. One that runs out of steps may have up to 50 meV left. The size correction (after Kumagai and Oba) uses a static permittivity of 5.9 to 14.1 by axis.", "Only the nearest neighbours are listed, so longer bonds may be left out.", "The remaining notes are on the crystal's structure and ground state.", "The gap in r²SCAN is typically 20 to 30% too narrow, by our tests."], "caution": "Some of these results are doubtful; see the notes after them.", "structure": {"cell": {"a": 5.429, "c": 27.472}, "sites": [["Al", "12c", 0, 0, 0.1652], ["C", "18e", 0.3137, 0, 0.25], ["N", "36f", 0.001, 0.3874, 0.54]], "relaxed_in": "r²SCAN", "starting_structure": "a calculated one from the Alexandria database"}, "values": {"host_band_gap_eV": 4.17, "stable_charges": [1, -1, -3], "transition_levels": [{"charges": "+1/-1", "above_valence_band_eV": 2.55, "below_conduction_band_eV": 1.62}, {"charges": "-1/-3", "above_valence_band_eV": 4.15, "below_conduction_band_eV": 0.03}]}, "ground_state": {"method": "r²SCAN", "program": "our DFT code", "energy_above_hull_meV_per_atom": 70, "magnetic_order": "none"}, "notes_on_the_results": {"notes": ["VASP then ran HSE06 on five of the defect's structures and on the perfect cell, with the atoms held. Those are the states that were stable in r²SCAN or might become so, and the hybrid hasn't tested any other charge. The valence-band top is the perfect cell's highest level, moved by r²SCAN's step from its k-point to the true top, and the gap of 4.2 eV is HSE06's by our DFT code.", "As the Fermi level rises through the gap, the defect's charge goes from +1 to −1, then −3. (+1/−1) lies 2.55 eV above the valence-band top and 1.62 eV below the conduction-band bottom. It takes more than one electron at once (negative U), and there the charge 0 lies 0.27 eV higher. (−1/−3) lies 4.15 eV above the valence-band top and 0.03 eV below the conduction-band bottom. It takes more than one electron at once (negative U), and there the charge −2 lies 0.29 eV higher.", "Counting from the valence-band top, the study from r²SCAN's energies, in the same gap, has (+1/−1) at 2.64 eV.", "At a charge of +1, it has 1 C at 1.58 Å, where N had 1 C at 1.22 Å, and lies 0.8 Å off the site. At a charge of −1, it has 1 C at 1.75 Å and 2 Al at 2.35 Å, where N had 1 C at 1.22 Å and 2 Al at 1.98 to 2.04 Å, and lies 0.7 Å off the site, and 2 C atoms have moved 0.6 to 0.7 Å off their sites. At a charge of −3, it has 1 C at 1.84 Å and 2 Al at 2.24 to 2.30 Å, where N had 1 C at 1.22 Å and 2 Al at 1.98 to 2.04 Å, and lies 0.4 Å off the site, and one C atom has moved 1.1 Å off its site.", "That near the conduction-band bottom, and at so high a charge, (−1/−3) may not lie in the gap at all, given the error of the correction for the cell's size.", "In the study in r²SCAN, the last electron at a charge of −3 is bound hardly more deeply, if at all, than one that traps itself in the perfect crystal, which gains perhaps 0.15 eV with its self-interaction avoided. So it may belong or pass to the host, and that charge may not be stable. HSE06 often makes so wide a gap too narrow, by a few tenths of an eV or, in the widest, by over 2 eV, so levels may lie further from one edge or both than is given, and one just inside the true gap may be missed."], "on_the_method": {"known_error": "Twenty donors' levels were 0.13 eV from measured ones on average, but the eight deeper than 0.1 eV were 0.3 off and the worst 1.2."}}, "run_times": {"this_property": ["Our DFT code, r²SCAN single point (22 atoms, 49 k-points): 4 s on 4 vCPUs (AMD EPYC 9R45).", "Our DFT code, HSE06 single point with band energies (22 atoms, 25 k-points, bands at 2 k-points): 28 s on 16 vCPUs (AMD EPYC).", "Our DFT code, r²SCAN single point with band energies (22 atoms, 108 k-points, bands at 4 k-points): 8 s on 4 vCPUs (AMD EPYC).", "Our DFT code, r²SCAN DFPT Γ-point phonons, permittivity and Born charges with their ground state (22 atoms, 49 k-points, further k-points of its own for the field's response): 25 s on 16 vCPUs (AMD EPYC).", "pydefect, finite-size charge corrections, 24 runs: 2 to 3 s each on 4 vCPUs (AMD EPYC), summing to 54 s.", "Its runs, timed or not, include those on the perfect crystal, and the semilocal search for the defect's structures."]}}